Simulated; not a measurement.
{"formula": "TlYV2O8", "space_group": "I-4m2", "property": "orbital make-up of the electronic states", "method": {"name": "r²SCAN, with Löwdin's projections of the states", "program": "our DFT code", "known_error": "In our tests on 61 crystals, our DFT code and VASP agreed within 0.05 eV on a centre and 1 point on a share nine times in ten, but another choice of orbitals often changes a share by 10 to 60% of itself, and typically moves a centre by 0.1 eV, or by 0.3 for an early metal's d and 0.7 for a metal's p."}, "notes": ["Our DFT code projects the states on free atoms' orbitals, made orthogonal by Löwdin's method, and our own script averages over energy, so counts and shares are approximate.", "A shell's centre is the mean energy of the middle 80% of its filled states, over all its element's atoms, and its marks are the means around their 10% and 90% points. Its count includes its share of the bonds, so a formally empty shell has one too.", "What a shell has below the lowest energy that is counted, as in the 2s bands of N, O and F, is left out, so its count can be short.", "Energies are from the valence-band top, and states are counted down to −12 eV, or −17 for Tl 6s. A shell may have gaps between its marks, so its centre is a mean and needn't be a level. Weight in a distant band can pull a mark far out, and the centre too.", "The shares of the highest filled and the lowest empty state are means over any states that are degenerate with them. Those within 0.3 eV can differ, since a flatter band nearby can outweigh that state.", "The rest of the states lies in shells that aren't named, such as most elements' outer s, or in no orbital, as between the atoms. Most metals' empty p shells aren't projected on, so their neighbours' counts and shares take in part of that weight.", "The d shell of Y is wide enough to take in part of the neighbours' states, so its weight in the filled states can be too high.", "These states are calculated without spin–orbit coupling, which would split Tl 6p.", "The remaining notes are on the crystal's structure and ground state.", "In our tests on thirteen oxides of pentavalent V, the gap in r²SCAN was from 13% narrower than the measured one to 30% wider, and more often wider."], "values": {"filled_shells": {"Tl 6s": {"electrons_per_atom": 0.7, "centre_eV": -5.63, "lower_mark_eV": -5.9, "upper_mark_eV": -3.4}, "Tl 6p": {"electrons_per_atom": 0.6, "centre_eV": -3.43, "lower_mark_eV": -4.1, "upper_mark_eV": -1.5}, "Y 4d": {"electrons_per_atom": 1.1, "centre_eV": -2.56, "lower_mark_eV": -4.0, "upper_mark_eV": -1.0}, "V 3d": {"electrons_per_atom": 2.9, "centre_eV": -3.03, "lower_mark_eV": -4.2, "upper_mark_eV": -1.9}, "O 2p": {"electrons_per_atom": 4.8, "centre_eV": -1.97, "lower_mark_eV": -4.0, "upper_mark_eV": -0.4}}, "shares_within_0.3_eV_of_the_valence_band_top_percent": {"O 2p": 98, "the rest": 1}, "shares_within_0.3_eV_of_the_conduction_band_bottom_percent": {"Tl 6s": 39, "V 3d": 34, "O 2p": 16, "the rest": 10}, "shares_of_the_highest_filled_state_percent": {"O 2p": 99, "the rest": 1}, "shares_of_the_lowest_empty_state_percent": {"Tl 6s": 41, "V 3d": 31, "O 2p": 15, "the rest": 12}}, "structure": {"cell": {"a": 7.065, "c": 6.347}, "sites": [["Tl", "2a", 0, 0, 0], ["Y", "2c", 0, 0.5, 0.25], ["V", "2b", 0, 0, 0.5], ["V", "2d", 0, 0.5, 0.75], ["O", "8i", 0.1889, 0, 0.6676], ["O", "8i", 0.3143, 0, 0.0768]], "relaxed_in": "r²SCAN", "starting_structure": "a calculated one from the Alexandria database"}, "ground_state": {"method": "r²SCAN", "program": "our DFT code", "energy_above_hull_meV_per_atom": 32, "magnetic_order": "none"}, "run_times": {"this_property": ["Our DFT code, r²SCAN single point with density of states (12 atoms, 6×6×6 k-mesh, 12×12×12 k-mesh for the density of states): 26 s on 16 vCPUs (Intel Xeon)."]}}